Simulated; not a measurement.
{"title": "First ligand exchange, on α-cristobalite SiO₂(101) with 4.9 single silanols per nm²: GaMe₃ binds at O–H and loses Me as CH₄", "sort": "first ligand exchange", "process": "Steps of this sort occur in a precursor's half-cycle of atomic layer deposition. These molecules and this surface are one of many combinations that were calculated for comparison, and need not be a working process.", "equation": "O–H* + GaMe₃ → O–GaMe₂* + CH₄", "notation": "A star marks what is bound to the surface. Me is methyl.", "surface": "α-cristobalite SiO₂(101) with 4.9 single silanols per nm²", "molecules": ["GaMe₃, trimethylgallium (TMGa)", "CH₄, methane"], "series": [{"series": "on several surfaces: GaMe₃ binds at X–H and loses Me as CH₄", "what_changes": "the surface", "here": "α-cristobalite SiO₂(101) with 4.9 single silanols per nm²"}, {"series": "on α-cristobalite SiO₂(101) with 4.9 single silanols per nm²: MMe₃ binds at O–H and loses Me as CH₄", "what_changes": "the central atom M", "here": "Ga"}, {"series": "on α-cristobalite SiO₂(101) with 4.9 single silanols per nm²: GaL₃ binds at O–H and loses L as HL", "what_changes": "the ligand L", "here": "Me"}, {"series": "on α-cristobalite SiO₂(101) with 4.9 single silanols per nm²: a precursor of Ga binds at O–H and loses Me as CH₄", "what_changes": "the rest of the precursor", "here": "GaMe₃"}, {"series": "on α-cristobalite SiO₂(101) with 4.9 single silanols per nm²: GaMe₃ loses one Me after another, the first as it arrives from the gas", "what_changes": "the number of ligands already lost", "here": 0}], "method": {"slab": "The slab was cut from the bulk crystal, with two sheets of tetrahedra. Its lowest layers are held at the bulk's places, and their cut bonds are capped with H. Its top was annealed with the learned potential PET-MAD-S 1.6, and r²SCAN+rVV10 then chose among several forms. The cell has r²SCAN+rVV10's own lattice constants. For this record DFT relaxed all but the 40 held atoms of the slab's 112 (Si₃₂H₁₆O₆₄), in a periodic cell of 12.86 by 12.86 Å at 99° (1.63 nm²) that is 25 Å high.", "dft": "Plane-wave PAW DFT in our DFT code, with a cutoff of 540 eV (around which the plane waves fade out), the Γ point alone, Gaussian smearing of 0.01 eV and a dipole correction. Each gas is one molecule in a box, at the same cutoff. Structures were converged on r²SCAN+rVV10's own forces, to 0.03 eV/Å unless a doubt says otherwise, by our optimiser, in which a learned potential only chooses the next point. Each energy is then a single point with a search for lower electronic states, magnetic ones included. The values in HSE06-D3(BJ), rev-vdW-DF2, RPBE and ωB97M-V are such single points on r²SCAN+rVV10's structures, and not those methods' own minima or saddles. RPBE has no dispersion term, so can put a state that dispersion binds, as it does a large adsorbed molecule, far too high.", "search": "Paths were searched with the potential PET-MAD (PET-MAD-S 1.6, learned from r²SCAN without spin), with D3(BJ) added. From 16 choices of reacting atoms it relaxed 222 poses with the bonds half made, tried to climb from 32 of them to saddles, and drove the bonds from 20 other starts, and found 51 paths, repeats included. The choices were of these sorts: at an OH bonded to one Si, with that group's own hydrogen; at an OH bonded to one Si, with the proton of a neighbour, an OH bonded to one Si; at an OH bonded to one Si, with that group's own hydrogen, from a start that also touches an OH bonded to one Si. A second learned potential made 191 further searches for saddles and relaxed 200 poses of the adsorbed gas. The path that is given began as the second potential's proposal. 10 of the lowest paths were then tried in DFT. The record gives one that runs downhill from the gas if there is one, and otherwise the lowest, preferring those without side reactions. Each saddle has a negative curvature in DFT, and was followed down on both sides. A lower path, or another reaction altogether, may exist. Any barrier between the gas and the path's start wasn't searched for in DFT.", "clusters": "A value “on a cluster” is the slab's in ωB97M-V, plus the named method's less ωB97M-V's on C3H13GaOSi, which is cut from each structure around the reacting atoms, with H on its 3 cut bonds. A gas is its own cluster. Those runs are our DFT code's, all-electron and scalar-relativistic, with the functionals in x2c-TZVPPall with added diffuse functions, and with no counterpoise correction. CCSD(T) is on restricted Hartree–Fock orbitals, with a frozen core and frozen natural orbitals, in x2c-TZVPPall, and MP2 adds the step to x2c-QZVPPall with diffuse functions, without extrapolating. Whatever the cluster leaves out, such as most of a molecule's binding by dispersion, stays the hybrid's. As a test of the cut, the change from r²SCAN+rVV10 to ωB97M-V in the barrier differs by 0.02 eV between cluster and slab, or 3% of that value.", "zero_point_terms": "They are harmonic, from the vibrations of 16 atoms at and around the reacting bonds, with all the others held. Each is for r²SCAN+rVV10's own states, and needn't suit a method whose value is between others.", "warnings": "The optimiser's points go through the program's interface for dynamics, which can warn of a trajectory's energy whenever the search jumps to an unrelated structure. A real change of electronic state at a given structure shows against its single point, and is then listed as a doubt."}, "known_errors": ["This sort of step missed our check against measurements. Against 4 measured apparent activation energies, of silanes with silica's OH and of water with Al–CH₃, with zero-point terms added, r²SCAN+rVV10 was off by 0.27 eV on average (31% of their mean size), and too low in 2. On the same structures the error was 0.26 eV (30%) in HSE06-D3(BJ), 0.28 eV (33%) in rev-vdW-DF2, 0.48 eV (56%) in RPBE. Of 5 differences over 0.3 eV between those cases, r²SCAN+rVV10 had the right sign in 3, and was off by 0.45 eV (55%) on average. One reference was measured in supercritical CO₂, and one is our slope through two measured rates. No barrier of a metal precursor, or on a nitride, was checked. As a rough test of energies, one molecule's ligand exchanges in r²SCAN+rVV10 released this share of a whole cycle's measured heat, which includes the film's condensation: 72% for Al₂O₃.", "In 97 random steps of this kind, searched with one potential, a second search with twice the tries found a path more than 0.1 eV lower, or one with no barrier, in 16, where barriers averaged 0.9 eV. Three slower ones hadn't ended, and neither search can find a mechanism that wasn't among its routes.", "On our structures, mostly of non-metals, VASP's single points repeated 133 of r²SCAN+rVV10's barriers to 0.008 eV on average (1% of their mean size), and 159 reaction energies to 0.012 eV (1%). A finer k-mesh moved such values by under 0.01 eV on average (under 1%), and by 0.17 eV at most.", "Energies are electronic ones, extrapolated to no smearing, with no zero-point, thermal or entropy terms and no spin–orbit coupling. They hold for this slab and coverage, and the slab's size wasn't varied for this case."], "reacting_bonds": {"site_and_mechanism": "at an OH bonded to one Si, with that group's own hydrogen", "bonds_to_form": ["H102–C114", "Ga113–O98"], "bonds_to_break": ["O98–H102", "Ga113–C114"]}, "outcome": "One saddle was found on the path.", "values": [{"quantity": "barrier", "definition": "The energy of the saddle less that of the path's start.", "eV": {"r²SCAN+rVV10": 0.72, "CCSD(T) on a cluster": 0.92, "HSE06-D3(BJ)": 0.78, "rev-vdW-DF2": 0.66, "RPBE": 0.72, "ωB97M-V": 0.89}, "agreement": "The slab's 4 methods with dispersion span 0.23 eV, or 32% of r²SCAN+rVV10's value.", "zero_point_term_to_add_eV": {"r²SCAN+rVV10": -0.12}}, {"quantity": "saddle's energy from the gas", "definition": "The energy of the saddle less that of the reactants apart. It's negative where the saddle lies below the gas's level.", "eV": {"r²SCAN+rVV10": -0.09, "CCSD(T) on a cluster": 0.12, "HSE06-D3(BJ)": -0.05, "rev-vdW-DF2": 0.01, "RPBE": 0.8, "ωB97M-V": 0.11}, "agreement": "The slab's 4 methods with dispersion disagree on the sign, and span 0.20 eV. RPBE, without dispersion, has the opposite sign to r²SCAN+rVV10. CCSD(T) on a cluster has the opposite sign to r²SCAN+rVV10.", "zero_point_term_to_add_eV": {"r²SCAN+rVV10": -0.06}}, {"quantity": "reverse barrier", "definition": "The energy of the saddle less that of the path's end.", "eV": {"r²SCAN+rVV10": 1.58, "CCSD(T) on a cluster": 1.78, "HSE06-D3(BJ)": 1.58, "rev-vdW-DF2": 1.55, "RPBE": 1.64, "ωB97M-V": 1.73}, "agreement": "The slab's 4 methods with dispersion span 0.18 eV, or 11% of r²SCAN+rVV10's value.", "zero_point_term_to_add_eV": {"r²SCAN+rVV10": -0.11}}, {"quantity": "largest rise", "definition": "Each method's own largest rise from one state to a later one, between the reactants and the products, among the states that it calculated. In r²SCAN+rVV10 it's from the path's start to the saddle.", "eV": {"r²SCAN+rVV10": 0.72, "CCSD(T) on a cluster": 0.92, "HSE06-D3(BJ)": 0.78, "rev-vdW-DF2": 0.66, "RPBE": 0.8, "ωB97M-V": 0.89}, "agreement": "The slab's 4 methods with dispersion span 0.23 eV, or 32% of r²SCAN+rVV10's value.", "zero_point_term_to_add_eV": {"r²SCAN+rVV10": -0.12}}, {"quantity": "adsorption energy", "definition": "The energy of the path's start less that of the reactants apart. It's negative where the gas binds, before it reacts. Only places near the reacting sites were searched.", "eV": {"r²SCAN+rVV10": -0.8, "CCSD(T) on a cluster": -0.8, "HSE06-D3(BJ)": -0.83, "rev-vdW-DF2": -0.64, "RPBE": 0.08, "ωB97M-V": -0.79}, "agreement": "The slab's 4 methods with dispersion agree on the sign, and span 0.19 eV, or 24% of r²SCAN+rVV10's value. RPBE, without dispersion, has the opposite sign to r²SCAN+rVV10.", "zero_point_term_to_add_eV": {"r²SCAN+rVV10": 0.06}}, {"quantity": "reaction energy", "definition": "The energy of the products apart less that of the reactants apart. It's negative where the step releases energy. The surface after was relaxed from this path's end, and may not be in its lowest form.", "eV": {"r²SCAN+rVV10": -1.45, "CCSD(T) on a cluster": -1.45, "HSE06-D3(BJ)": -1.44, "rev-vdW-DF2": -1.39, "RPBE": -1.03, "ωB97M-V": -1.41}, "agreement": "The slab's 4 methods with dispersion agree on the sign, and span 0.06 eV, or 4% of r²SCAN+rVV10's value. RPBE, without dispersion, has the same sign as r²SCAN+rVV10.", "zero_point_term_to_add_eV": {"r²SCAN+rVV10": 0.01}}, {"quantity": "reaction energy to the lowest product found", "definition": "The same equation's energy, to the lowest product of a separate search over sites and conformers, which a learned potential proposed and DFT relaxed. No path to that product was calculated. This case's series take this value. Its route or site, before it relaxed: at an OH bonded to one Si, with that group's own hydrogen, from a start that also touches an OH bonded to one Si. In it O98 is bonded to Si74 and Ga113; O105 is bonded to H109, Si81 and Ga113; Ga113 is bonded to O98, C122, C118 and O105.", "eV": {"r²SCAN+rVV10": -1.8, "HSE06-D3(BJ)": -1.7, "rev-vdW-DF2": -1.63, "RPBE": -1.04, "ωB97M-V": -1.75}, "agreement": "The slab's 4 methods with dispersion agree on the sign, and span 0.17 eV, or 9% of r²SCAN+rVV10's value. RPBE, without dispersion, has the same sign as r²SCAN+rVV10."}, {"quantity": "reaction energy before anything leaves", "definition": "The energy of the path's end less that of the reactants apart.", "eV": {"r²SCAN+rVV10": -1.67, "CCSD(T) on a cluster": -1.66, "HSE06-D3(BJ)": -1.63, "rev-vdW-DF2": -1.53, "RPBE": -0.84, "ωB97M-V": -1.63}, "agreement": "The slab's 4 methods with dispersion agree on the sign, and span 0.14 eV, or 8% of r²SCAN+rVV10's value. RPBE, without dispersion, has the same sign as r²SCAN+rVV10.", "zero_point_term_to_add_eV": {"r²SCAN+rVV10": 0.05}}, {"quantity": "desorption energy of what leaves", "definition": "The energy of the products apart less that of the path's end. It includes the surface's relaxation afterwards, and no barrier to it was searched for.", "eV": {"r²SCAN+rVV10": 0.22, "CCSD(T) on a cluster": 0.21, "HSE06-D3(BJ)": 0.19, "rev-vdW-DF2": 0.14, "RPBE": -0.19, "ωB97M-V": 0.22}, "agreement": "The slab's 4 methods with dispersion agree on the sign, and span 0.08 eV, or 36% of r²SCAN+rVV10's value. RPBE, without dispersion, has the opposite sign to r²SCAN+rVV10.", "zero_point_term_to_add_eV": {"r²SCAN+rVV10": -0.04}}], "rate_constants": {"about": "log₁₀ of rates in s⁻¹ over one saddle at one site, by harmonic transition-state theory. Each takes its method's energies, and r²SCAN+rVV10's quantum vibrations of the atoms that the zero-point terms cover, with those under 50 cm⁻¹ raised to that. The spread is that of the methods with dispersion. It isn't the whole error, since tunnelling, other paths, anharmonic motion and the other atoms' entropy are left out. None is given where a barrier is too low for the theory, or from a molecule that the method binds by under 3kT. They haven't been checked against measurements, and aren't rates of growth or etching.", "tables": [{"of": "From the gas over the saddle. It's for a free site and an ideal gas at 1 Torr, and holds while adsorbed molecules mostly desorb again. None is given where they would mostly fill the site.", "rates": [{"celsius": 100, "log10_per_second": {"r²SCAN+rVV10": 2.0, "CCSD(T) on a cluster": -0.8, "HSE06-D3(BJ)": 1.4, "rev-vdW-DF2": 0.6, "RPBE": -10.0, "ωB97M-V": -0.6}, "spread_in_decades": 2.8}, {"celsius": 200, "log10_per_second": {"r²SCAN+rVV10": 1.7, "CCSD(T) on a cluster": -0.6, "HSE06-D3(BJ)": 1.2, "rev-vdW-DF2": 0.6, "RPBE": -7.8, "ωB97M-V": -0.4}, "spread_in_decades": 2.3}, {"celsius": 300, "log10_per_second": {"r²SCAN+rVV10": 1.5, "CCSD(T) on a cluster": -0.3, "HSE06-D3(BJ)": 1.1, "rev-vdW-DF2": 0.6, "RPBE": -6.3, "ωB97M-V": -0.2}, "spread_in_decades": 1.8}, {"celsius": 400, "log10_per_second": {"r²SCAN+rVV10": 1.4, "CCSD(T) on a cluster": -0.2, "HSE06-D3(BJ)": 1.1, "rev-vdW-DF2": 0.6, "RPBE": -5.3, "ωB97M-V": -0.1}, "spread_in_decades": 1.6}]}, {"of": "From the path's start over the saddle. The molecule can desorb instead, so this doesn't rank gases by how readily they react.", "rates": [{"celsius": 100, "log10_per_second": {"r²SCAN+rVV10": 4.7, "CCSD(T) on a cluster": 1.9, "HSE06-D3(BJ)": 3.8, "rev-vdW-DF2": 5.5, "RPBE": null, "ωB97M-V": 2.3}, "spread_in_decades": 3.6}, {"celsius": 200, "log10_per_second": {"r²SCAN+rVV10": 6.4, "CCSD(T) on a cluster": 4.3, "HSE06-D3(BJ)": 5.8, "rev-vdW-DF2": 7.1, "RPBE": null, "ωB97M-V": 4.6}, "spread_in_decades": 2.8}, {"celsius": 300, "log10_per_second": {"r²SCAN+rVV10": 7.6, "CCSD(T) on a cluster": 5.8, "HSE06-D3(BJ)": 7.0, "rev-vdW-DF2": 8.1, "RPBE": null, "ωB97M-V": 6.0}, "spread_in_decades": 2.3}, {"celsius": 400, "log10_per_second": {"r²SCAN+rVV10": 8.4, "CCSD(T) on a cluster": 6.8, "HSE06-D3(BJ)": 7.9, "rev-vdW-DF2": 8.8, "RPBE": null, "ωB97M-V": 7.1}, "spread_in_decades": 2.0}]}, {"of": "Backwards from the path's end over the saddle. The molecule can desorb instead, so this doesn't rank gases by how readily they react.", "rates": [{"celsius": 100, "log10_per_second": {"r²SCAN+rVV10": -8.6, "CCSD(T) on a cluster": -11.3, "HSE06-D3(BJ)": -8.6, "rev-vdW-DF2": -8.1, "RPBE": null, "ωB97M-V": -10.7}, "spread_in_decades": 3.2}, {"celsius": 200, "log10_per_second": {"r²SCAN+rVV10": -4.5, "CCSD(T) on a cluster": -6.6, "HSE06-D3(BJ)": -4.5, "rev-vdW-DF2": null, "RPBE": null, "ωB97M-V": -6.1}}, {"celsius": 300, "log10_per_second": {"r²SCAN+rVV10": -1.8, "CCSD(T) on a cluster": -3.5, "HSE06-D3(BJ)": null, "rev-vdW-DF2": null, "RPBE": null, "ωB97M-V": -3.1}}, {"celsius": 400, "log10_per_second": {"r²SCAN+rVV10": 0.1, "CCSD(T) on a cluster": null, "HSE06-D3(BJ)": null, "rev-vdW-DF2": null, "RPBE": null, "ωB97M-V": null}}]}]}, "states": {"about": "All of these are r²SCAN+rVV10's, unless a key names another method. An atom's number is its place in the cell, and a bonded neighbour is any atom within about 1.3 times the sum of the covalent radii, which at a saddle can be a mere contact. Energies count from the surface before the step, with any arriving gas far away. An imaginary wavenumber is from DFT's curvature along a direction that the optimiser's model gave, so its size is a lower limit. Stiff vibrations are the harmonic ones above 1300 cm⁻¹, of the atoms around the reacting bonds alone. A slab's gap and edges are those of the whole thin slab at its k-points, surface states and underside included, so they aren't the material's own. Where a molecule has no bound empty level, its LUMO is a state of its box. The dipole is the whole cell's, and is positive where its positive end is on top.", "in_order": [{"state": "the surface before the step", "is": "a minimum", "lengths_Å": {"O98–H102": 0.97}, "stiff_vibrations_per_cm": [3729], "bonded_neighbours_Å": {"O98": "H102 0.97, Si74 1.63", "H102": "O98 0.97"}, "bader_charges_e": {"O98": -1.46, "H102": 0.62}, "gap_eV": {"r²SCAN+rVV10": 6.72, "HSE06-D3(BJ)": 7.77}, "band_edges_from_the_vacuum_eV": {"r²SCAN+rVV10": {"highest_filled": -8.31, "lowest_empty": -1.59}, "HSE06-D3(BJ)": {"highest_filled": -9.17, "lowest_empty": -1.4}}, "dipole_e_Å": -0.08}, {"state": "the arriving gas", "is": "a molecule of GaC₃H₉", "lengths_Å": {"Ga113–C114": 1.96}, "bonded_neighbours_Å": {"Ga113": "C114 1.96, C122 1.96, C118 1.96", "C114": "H117 1.09, H116 1.09, H115 1.09, Ga113 1.96"}, "bader_charges_e": {"Ga113": 1.31, "C114": -0.41}, "homo_lumo_gap_eV": {"r²SCAN+rVV10": 5.44, "HSE06-D3(BJ)": 6.18}}, {"state": "the path's start", "is": "a minimum", "energy_eV": -0.8, "lengths_Å": {"H102–C114": 2.78, "Ga113–O98": 2.25, "O98–H102": 0.97, "Ga113–C114": 1.97}, "bonded_neighbours_Å": {"O98": "H102 0.97, Si74 1.65, Ga113 2.25", "H102": "O98 0.97", "Ga113": "C122 1.97, C114 1.97, C118 1.98, O98 2.25", "C114": "H116 1.09, H115 1.09, H117 1.09, Ga113 1.97"}, "bader_charges_e": {"O98": -1.46, "H102": 0.64, "Ga113": 1.38, "C114": -0.41, "sum over the atoms from the gas": -0.01}, "gap_eV": {"r²SCAN+rVV10": 4.6, "HSE06-D3(BJ)": 5.35}, "dipole_e_Å": -0.1}, {"state": "the saddle", "is": "a saddle", "energy_eV": -0.09, "lengths_Å": {"H102–C114": 1.47, "Ga113–O98": 2.15, "O98–H102": 1.19, "Ga113–C114": 2.14}, "angles_deg": {"O98–H102–C114": 165, "Ga113–C114–H102": 59, "H102–O98–Ga113": 60, "C114–Ga113–O98": 76}, "imaginary_wavenumber_per_cm": 1093, "bonded_neighbours_Å": {"O98": "H102 1.19, Si74 1.62, Ga113 2.15", "H102": "O98 1.19, Ga113 1.87", "Ga113": "H102 1.87, C122 1.94, C118 1.94, C114 2.14, O98 2.15", "C114": "H117 1.09, H115 1.09, H116 1.10, Ga113 2.14"}, "bader_charges_e": {"O98": -1.5, "H102": 0.5, "Ga113": 1.41, "C114": -0.49}, "gap_eV": {"r²SCAN+rVV10": 5.42, "HSE06-D3(BJ)": 6.21}, "dipole_e_Å": 0.13}, {"state": "the path's end", "is": "a minimum", "energy_eV": -1.67, "lengths_Å": {"H102–C114": 1.09, "Ga113–O98": 1.84, "O98–H102": 3.05, "Ga113–C114": 3.01}, "bonded_neighbours_Å": {"O98": "Si74 1.60, Ga113 1.84", "H102": "C114 1.09", "Ga113": "O98 1.84, C122 1.94, C118 1.94", "C114": "H117 1.09, H115 1.09, H102 1.09, H116 1.09"}, "bader_charges_e": {"O98": -1.54, "H102": 0.01, "Ga113": 1.47, "C114": -0.03}, "gap_eV": {"r²SCAN+rVV10": 5.74, "HSE06-D3(BJ)": 6.5}, "dipole_e_Å": 0.26}, {"state": "the surface after the step", "is": "a minimum", "lengths_Å": {"Ga113–O98": 1.83}, "bonded_neighbours_Å": {"O98": "Si74 1.61, Ga113 1.83", "Ga113": "O98 1.83, C118 1.93, C122 1.94"}, "bader_charges_e": {"O98": -1.54, "Ga113": 1.46}, "gap_eV": {"r²SCAN+rVV10": 5.78, "HSE06-D3(BJ)": 6.55}, "band_edges_from_the_vacuum_eV": {"r²SCAN+rVV10": {"highest_filled": -7.13, "lowest_empty": -1.35}, "HSE06-D3(BJ)": {"highest_filled": -7.72, "lowest_empty": -1.17}}, "dipole_e_Å": 0.25}, {"state": "the leaving gas", "is": "a molecule of CH₄", "lengths_Å": {"H102–C114": 1.09}, "bonded_neighbours_Å": {"H102": "C114 1.09", "C114": "H115 1.09, H117 1.09, H116 1.09, H102 1.09"}, "bader_charges_e": {"H102": -0.01, "C114": 0.02}, "homo_lumo_gap_eV": {"r²SCAN+rVV10": 9.74, "HSE06-D3(BJ)": 10.18}}]}, "structures": {"about": "Positions in Å of the reacting groups and the atoms that hold them, with the vacuum along +z. The slab is periodic in its plane, so two bonded atoms may be printed a cell apart. The minima and saddles are r²SCAN+rVV10's.", "the path's start": "Si74 1.23 10.62 12.37; O98 1.47 11.17 13.91; H102 2.40 11.30 14.17; Ga113 0.31 10.75 15.79; C114 1.92 11.03 16.90; H115 2.69 10.28 16.68; H116 1.68 10.94 17.96; H117 2.36 12.02 16.75; C118 -0.97 12.26 15.62; H119 -1.27 12.62 16.61; H120 -1.86 11.95 15.07; H121 -0.45 13.07 15.10; C122 -0.33 8.93 15.41; H123 -0.91 8.90 14.48; H124 0.49 8.21 15.33; H125 -0.98 8.60 16.22", "the saddle": "Si74 1.16 10.62 12.39; O98 1.21 11.33 13.84; H102 1.87 10.96 14.76; Ga113 0.24 10.66 15.64; C114 2.33 10.48 16.07; H115 2.86 9.59 15.71; H116 2.02 10.25 17.09; H117 3.03 11.31 16.17; C118 -0.55 12.28 16.37; H119 -0.85 12.13 17.41; H120 -1.46 12.54 15.80; H121 0.13 13.13 16.33; C122 -0.50 8.90 15.32; H123 -1.32 8.94 14.60; H124 0.26 8.21 14.95; H125 -0.91 8.49 16.25", "the path's end": "Si74 1.15 10.64 12.39; O98 1.18 11.39 13.81; H102 3.12 10.56 16.02; Ga113 0.44 10.88 15.42; C114 2.99 9.50 16.21; H115 2.73 8.98 15.29; H116 2.23 9.33 16.97; H117 3.94 9.10 16.58; C118 0.63 12.33 16.69; H119 0.54 11.98 17.71; H120 -0.15 13.08 16.52; H121 1.60 12.83 16.56; C122 -0.46 9.17 15.36; H123 -1.42 9.27 14.87; H124 0.14 8.45 14.79; H125 -0.62 8.77 16.36"}, "run_times": ["search for the step's paths with the learned potential PET-MAD and D3(BJ) (125 atoms): 4,702 s on 16 vCPUs (AMD EPYC).", "first guesses at the step's saddles with the learned potential PET-MAD and D3(BJ) (125 atoms): 512 s on 16 vCPUs (AMD EPYC).", "searches for saddles and their ends with a learned potential, and not DFT, 3 runs (125 atoms): 37 to 167 s each on one shared H100.", "turning groups about their bonds, with no energies: 2 s on 4 vCPUs (AMD EPYC).", "relaxations with a learned potential, and not DFT, 2 runs (120 to 125 atoms): 31 to 39 s each on one shared H100.", "checks of the proposed structures with the learned potential PET-MAD and D3(BJ), 2 runs (125 atoms): 53 to 395 s each on 8 vCPUs (AMD EPYC).", "r²SCAN+rVV10 relaxation in our DFT code, with the learned potential PET-MAD choosing the steps, 10 runs (112 to 125 atoms): 32 to 81 s each on 16 vCPUs (AMD EPYC).", "r²SCAN+rVV10 single point in our DFT code, with a search for lower electronic states, 13 runs (112 to 125 atoms): 40 to 77 s each on 16 vCPUs (AMD EPYC).", "r²SCAN+rVV10 relaxation of a molecule in our DFT code, with the learned potential PET-MAD choosing the steps, 3 runs (5 to 13 atoms): 15 to 44 s each on 8 vCPUs (AMD EPYC).", "r²SCAN+rVV10 single point of a molecule in our DFT code, with a search for lower electronic states, 3 runs (5 to 13 atoms): 17 to 37 s each on 8 vCPUs (AMD EPYC).", "r²SCAN+rVV10 search for saddles and their ends in our DFT code, with the learned potential PET-MAD choosing the steps (125 atoms): 1,048 s on 16 vCPUs (AMD EPYC).", "search for the lowest product with the learned potential PET-MAD and D3(BJ) (125 atoms): 391 s on 16 vCPUs (Intel Xeon).", "rev-vdW-DF2 single point in our DFT code, with a search for lower electronic states, 2 runs (112 to 120 atoms): 30 to 31 s each on 16 vCPUs (AMD EPYC).", "RPBE single point in our DFT code, with a search for lower electronic states, 2 runs (112 to 120 atoms): 18 to 22 s each on 16 vCPUs (AMD EPYC).", "HSE06-D3(BJ) single point in our DFT code, with a search for lower electronic states, 2 runs (112 to 120 atoms): 16 to 17 s each on one H200.", "ωB97M-V single point in our DFT code, with a search for lower electronic states, 2 runs (112 to 120 atoms): 26 s each on one H200.", "rev-vdW-DF2 single point of a molecule in our DFT code, with a search for lower electronic states, 2 runs (5 to 13 atoms): 11 to 20 s each on 8 vCPUs (AMD EPYC).", "RPBE single point of a molecule in our DFT code, with a search for lower electronic states, 2 runs (5 to 13 atoms): 7 to 11 s each on 8 vCPUs (AMD EPYC).", "HSE06-D3(BJ) single point of a molecule in our DFT code, with a search for lower electronic states, 2 runs (5 to 13 atoms): 12 to 38 s each on 8 vCPUs (AMD EPYC).", "ωB97M-V single point of a molecule in our DFT code, with a search for lower electronic states, 2 runs (5 to 13 atoms): 30 to 98 s each on 8 vCPUs (AMD EPYC).", "rev-vdW-DF2 single points on 4 structures in our DFT code, with a search for lower electronic states (125 atoms): 143 s on 16 vCPUs (AMD EPYC).", "RPBE single points on 4 structures in our DFT code, with a search for lower electronic states (125 atoms): 90 s on 16 vCPUs (AMD EPYC).", "HSE06-D3(BJ) single points on 4 structures in our DFT code, with a search for lower electronic states (125 atoms): 53 s on one H200.", "ωB97M-V single points on 4 structures in our DFT code, with a search for lower electronic states (125 atoms): 138 s on one H200.", "r²SCAN+rVV10 force constants by finite differences in our DFT code, 5 runs (112 to 125 atoms): 118 to 1,035 s each on 16 vCPUs (AMD EPYC).", "r²SCAN+rVV10 force constants by finite differences in our DFT code, 2 runs (5 to 13 atoms): 54 to 386 s each on 8 vCPUs (AMD EPYC).", "single points of a molecule or a capped cluster in HSE06-D3(BJ), ωB97M-V, r²SCAN+rVV10, in a triple-zeta basis, in our DFT code, 7 runs (5 to 19 atoms): 3 to 13 s each on 8 vCPUs (AMD EPYC).", "CCSD(T) of a molecule or a capped cluster in a triple-zeta basis, with MP2 in a quadruple-zeta one, in our DFT code, 3 runs (5 to 13 atoms): 4 to 47 s each on 8 vCPUs (AMD EPYC).", "CCSD(T) of a molecule or a capped cluster in a triple-zeta basis, with MP2 in a quadruple-zeta one, in our DFT code, 4 runs (14 to 19 atoms): 27 to 43 s each on 16 vCPUs (AMD EPYC)."]}